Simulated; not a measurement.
{"title": "The binding of B–F pairs in Cu", "host": {"structure": "face-centred cubic", "space_group": "Fm-3m (225)", "sites_in_the_supercell": 108, "its_shortest_side_Å": 10.7}, "method": "Plane-wave PAW DFT in VASP 6.6.1, at 0 K and with no zero-point energy, in one periodic supercell of the ideal crystal. The learned potential PET-MAD proposed starts, and r²SCAN relaxed them. PBEsol and RPBE are single points on those structures, scaled to each one's own volume, and might themselves prefer others. All three share r²SCAN's corrections for a denser k-mesh and for elastic images. Relaxations were at a fixed lattice, at 420 eV on a 2×2×2 shifted mesh. The pairs' began shaken, and any symmetry that they nearly ended with was then made exact. The guests' values are from final single points at 500 eV, on a 4×4×4 shifted mesh, with Gaussian smearing of 0.2 eV extrapolated to none. The denser mesh is 6×6×6 shifted, with r²SCAN's density held, so VASP warns of its stress and forces, which aren't used. The potential relaxed 45 placings of the pair, and r²SCAN 3 of those: the nearest few, and the potential's lowest. So a lower form, or a bound one further apart, can have been missed. Sites are compared without the correction for images, with a replaced atom going to the bulk. No run with a guest had spin.", "definitions": "A binding energy is the total energy of the two lone guests' cells, less that of the pair's cell and the perfect one, so it's positive where they attract. It's corrected for each cell's elastic energy with its periodic images, by point dipoles in an anisotropic continuum, from r²SCAN's stresses and stiffness in all three methods. Each guest is on the site that r²SCAN found lowest for it alone, of those listed as tried, and may shift in a pair. Only the lowest place of each sort is given, and another, such as a second kind of void, can lie within 0.03 eV. The host lacks only the atoms that the guests replace. No further vacancy, antisite or third guest takes part, and nothing precipitates, though any of those may lie far lower. Spins are collinear, with no spin–orbit coupling. A relaxation volume is that by which the free crystal would swell, and a moment is that in the atom's own sphere. A guest's neighbours are the host's atoms up to 0.35 Å beyond its nearest. A lone guest's offset of under 0.1 Å from its site may only be left from a shaken start.", "lab_check": "Pairs of a substitutional and an interstitial guest missed our mark against measurements. For O with Ti, V and Ta in Nb, r²SCAN binds too weakly by 0.19, 0.14 and 0.24 eV (27, 25 and 80%), so its mean error is 37% of their mean binding, where the mark was 30%. The signs and the order are right. Those measurements (Lauf and Altstetter, Acta Metall. 27, 1979) rest on a model of trapping in alloys of a few per cent. No other host, and no interstitial but O, was checked.", "known_errors": "The cell's size is probably the largest error. Going from 108 to 256 atoms moved r²SCAN's binding energy of the closest pair by 0.004 eV (2%) for Al–Al in Cu and 0.005 (10%) for Cu–Cu in Al, but by 0.08 (48%) for Ti–O in Al, whose greatest fell by 0.06 (60%). So one of under about 0.1 eV may be the cell's, even where the methods agree. Relaxing at the coarser settings can leave 0.02 eV, which is 20% of a weak binding of 0.1 eV. In five cases, denser meshes moved r²SCAN's by up to 0.024 eV (at most 14% of a case's largest), and the other two methods', with the shared correction, by up to 0.04 (at most 42%). In two, a higher cutoff with harder datasets moved them by up to 0.008 eV (5%). Those tests moved a lone guest's relaxation volume by up to 1.3 Å³ (20%). A harder search with the same potential, from another seed, found no lower pair in 6 of 6 cases. All these tests were in Al or Cu, but for one of the self-consistent mesh in Mo. Halving the smearing moves a binding energy by 0.005 eV on average (5% of a weak one), and by up to 0.025. No second code has repeated these values.", "host's_volume_per_atom_Å³": {"r²SCAN": 11.39, "PBEsol": 11.31, "RPBE": 12.41}, "lone_guests_in_r²SCAN": {"B": {"site": "between the sites", "other_sites_tried_eV_above_it": {"in place of Cu": 0.07}, "neighbours_Å": "6 Cu at 1.94", "Bader_charge": -0.25, "relaxation_volume_Å³": 10.2, "principal_elastic_dipoles_eV": [10.4, 10.4, 10.4]}, "F": {"site": "in place of Cu", "other_sites_tried_eV_above_it": {"between the sites": 0.93}, "neighbours_Å": "1 Cu at 2.26, 2 Cu at 2.35, 1 Cu at 2.45, 2 Cu at 2.49", "off_its_site_Å": 0.36, "Bader_charge": -0.75, "relaxation_volume_Å³": 0.9, "principal_elastic_dipoles_eV": [0.8, 0.9, 1.0]}}, "pairs": [{"distance_Å": 1.42, "binding_energy_eV": {"r²SCAN": 0.991, "PBEsol": 1.094, "RPBE": 0.829}, "of_which_the_corrections_eV": {"for_images": -0.009, "to_the_densest_mesh": -0.004}, "r²SCAN": {"shared_neighbours": 0, "change_in_relaxation_volume_Å³": -2.9, "host's_largest_move_Å": 0.14, "B": {"neighbours_Å": "4 Cu at 2.04", "Bader_charge": 0.5}, "F": {"neighbours_Å": "4 Cu at 2.33, 4 Cu at 2.64", "off_its_site_Å": 0.52, "Bader_charge": -0.92}}}, {"distance_Å": 3.49, "binding_energy_eV": {"r²SCAN": 0.159, "PBEsol": 0.133, "RPBE": 0.134}, "of_which_the_corrections_eV": {"for_images": 0.006, "to_the_densest_mesh": -0.006}, "r²SCAN": {"shared_neighbours": 0, "change_in_relaxation_volume_Å³": 0.4, "host's_largest_move_Å": 0.17, "B": {"neighbours_Å": "2 Cu at 1.93, 1 Cu at 1.94, 3 Cu at 1.95", "Bader_charge": -0.26}, "F": {"neighbours_Å": "2 Cu at 2.21, 1 Cu at 2.32, 2 Cu at 2.52", "off_its_site_Å": 0.45, "Bader_charge": -0.75}}}], "greatest_binding_energy_of_these_eV": {"r²SCAN": 0.991, "PBEsol": 1.094, "RPBE": 0.829}, "the_methods'_agreement": {"the_closest_form": "attracts in r²SCAN, PBEsol and RPBE", "each_method's_lowest_form": "attracts in r²SCAN, PBEsol and RPBE", "methods_that_prefer_another_form_than_r²SCAN's_by_over_0.02_eV": "none"}, "pairing_constant": {"about": "The number of pairs over the product of the lone guests' numbers, all three counted per host atom, in a dilute solution at equilibrium. It's summed over the listed forms that bind, each by its number of orientations, and has no vibrational or magnetic entropy, so it's good only to an order of magnitude at best. It's less sure where a lone guest rattles on its site, as F does in Cu, whose 24 orientations could as well count as one. The guests may not move fast enough to reach it.", "log10_at_100_°C": {"r²SCAN": 12.8, "PBEsol": 14.2, "RPBE": 10.6}, "log10_at_400_°C": {"r²SCAN": 6.8, "PBEsol": 7.6, "RPBE": 5.6}}, "atoms_near_r²SCAN's_lowest_pair_Å": "B 0.00 0.00 0.00; F 0.00 0.00 -1.42; Cu -1.83 0.00 0.90; Cu 0.00 -1.83 0.90; Cu 1.83 0.00 0.90; Cu 0.00 1.83 0.90; Cu -1.89 0.00 -2.78; Cu 0.00 -1.89 -2.78; Cu 1.89 0.00 -2.78; Cu 0.00 1.89 -2.78; Cu -1.83 -1.83 -0.89; Cu -1.83 1.83 -0.89; Cu 1.83 -1.83 -0.89; Cu 1.83 1.83 -0.89; Cu 0.00 0.00 2.69; Cu 0.00 0.00 -4.51", "doubts": ["Some of these results are doubtful; see the notes after them."], "notes_on_the_results": {"doubts": ["For the lone B, a position in place of Cu lies only 0.07 eV higher, so it may be the real one.", "r²SCAN's binding energy is still +0.16 eV in the farthest form, so further shells, and the guests' periodic images, may matter too."]}, "run_times": ["a reference's energy against its size, by r²SCAN in VASP (1 atoms): 138 s on 32 vCPUs (AMD EPYC).", "a reference's energy against its size, by PBEsol in VASP (1 atoms): 50 s on 32 vCPUs (AMD EPYC).", "a reference's energy against its size, by RPBE in VASP (1 atoms): 55 s on 32 vCPUs (AMD EPYC).", "a relaxation by r²SCAN at the quick settings, in VASP, 12 runs (108 to 109 atoms): 539 to 4,213 s each on 32 vCPUs (AMD EPYC, Intel Xeon).", "the strained host, for its stiffness, by r²SCAN in VASP, 6 runs (1 atoms): 391 to 592 s each on 32 vCPUs (AMD EPYC).", "tests of the perfect cell for a distortion and a moment, by r²SCAN in VASP (108 atoms): 4,659 s on 32 vCPUs (AMD EPYC).", "a single point by r²SCAN at the final settings, and on a denser mesh with its density held, in VASP, 9 runs (108 to 109 atoms): 1,331 to 16,500 s each on 32 vCPUs (AMD EPYC, Intel Xeon).", "a search with the learned potential PET-MAD, 9 runs: 40 to 249 s each on 8 vCPUs (AMD EPYC, Intel Xeon).", "a single point by PBEsol at the final settings, in VASP, 5 runs (108 to 109 atoms): 366 to 2,024 s each on 32 vCPUs (AMD EPYC, Intel Xeon).", "a single point by RPBE at the final settings, in VASP, 5 runs (108 to 109 atoms): 449 to 2,572 s each on 32 vCPUs (AMD EPYC)."]}